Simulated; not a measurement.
{"formula": "Fe3B7O13I", "space_group": "R3c", "property": "electronic permittivity and Born charges", "method": {"name": "HSE06 perturbation theory, with the ions held, on the structure from r²SCAN+U (U = 2.5 eV on Fe), in its magnetic order and averaged over that order's domains", "program": "dft", "known_error": "In our tests of HSE06 on 15 magnetic insulators, beside four in which it gave no value or didn't finish, the electronic permittivity was typically 6% from the measured one, and no crystal's mean error was much over 10%, except in two compounds of Eu, whose values were 20 and 51% too high."}, "notes": ["The indices and the reflectance, at normal incidence, hold well below the gap and above the vibrations, and the polarisability is by Clausius and Mossotti's relation. A single permittivity is a mean over directions, and the single index and the reflectance follow from the mean electronic permittivity. The principal indices are listed lowest first, and the birefringence is their spread.", "Tensors have x along a and y in the plane of a and b, and a Born tensor is that of the atom at its site's listed position, with a row for each direction of the field. An element's sites are numbered in the structure's order.", "The structure's stability wasn't tested in HSE06.", "The values leave out spin–orbit coupling.", "The remaining notes are on the crystal's structure and ground state.", "In our tests on oxides, the gap in r²SCAN with a U missed measured ones by 0.5 eV on average, and was about as often too wide as too narrow.", "r²SCAN+U can choose the wrong magnetic order, or give one to a crystal that really has none."], "structure": {"cell": {"a": 8.674, "c": 21.238}, "sites": [["Fe", "18b", 0.0216, 0.5107, 0], ["B", "6a", 0, 0, 0.1021], ["B", "18b", 0.0038, 0.5007, 0.2515], ["B", "18b", 0.0995, 0.2022, 0.4738], ["O", "6a", 0, 0, 0.4901], ["O", "18b", 0.0018, 0.1593, 0.6061], ["O", "18b", 0.0224, 0.2217, 0.9152], ["O", "18b", 0.0294, 0.4442, 0.6904], ["O", "18b", 0.0767, 0.379, 0.1316], ["I", "6a", 0, 0, 0.2568]], "relaxed_in": "r²SCAN+U (U = 2.5 eV on Fe)", "starting_structure": "a calculated one from the Materials Project"}, "values": {"electronic_permittivity": 3.47, "refractive_index": 1.86, "principal_refractive_indices": [1.857, 1.865, 1.865], "birefringence": 0.008, "reflectance_below_the_gap": 0.091, "electronic_polarisability_Å3_per_formula_unit": 24.9, "electronic_permittivity_tensor": [[3.48, 0, 0], [0, 3.48, 0], [0, 0, 3.45]], "born_charges_e": [{"site": "Fe", "mean": 2.43, "tensor": [[2.38, 0.12, -0.04], [0.05, 2.44, 0.07], [-0.09, 0.08, 2.46]]}, {"site": "B1", "mean": 2.52, "tensor": [[2.79, 0.02, 0], [-0.02, 2.79, 0], [0, 0, 2.0]]}, {"site": "B2", "mean": 2.56, "tensor": [[2.58, -0.02, -0.02], [0.11, 2.52, 0.1], [0.17, -0.07, 2.59]]}, {"site": "B3", "mean": 2.53, "tensor": [[2.4, -0.01, -0.04], [0.02, 2.71, 0.09], [0, 0.05, 2.46]]}, {"site": "O1", "mean": -1.96, "tensor": [[-2.2, 0, 0], [0, -2.2, 0], [0, 0, -1.47]]}, {"site": "O2", "mean": -1.88, "tensor": [[-1.72, 0.19, 0.37], [0.15, -2.48, 0.23], [0.42, 0.22, -1.43]]}, {"site": "O3", "mean": -1.87, "tensor": [[-2.14, -0.32, -0.18], [-0.32, -1.42, 0.2], [-0.17, 0.13, -2.06]]}, {"site": "O4", "mean": -1.83, "tensor": [[-1.31, -0.32, 0.33], [-0.21, -1.79, 0.1], [0.34, 0.02, -2.38]]}, {"site": "O5", "mean": -1.81, "tensor": [[-1.84, 0.09, 0.55], [0.15, -2.11, -0.19], [0.46, -0.17, -1.48]]}, {"site": "I", "mean": -0.94, "tensor": [[-0.9, 0, 0], [0, -0.9, 0], [0, 0, -1.01]]}]}, "measured": ["Measured on Fe3B7O13I (boracite): size of the birefringence 0.002 (single crystal, 298 K, switchable, sign reverses on 180° ferroelectric switching, light along polar axis)."], "ground_state": {"method": "r²SCAN+U", "program": "dft", "energy_above_hull_meV_per_atom": 0, "magnetic_order": "antiferromagnetic"}, "run_times": {"this_property": ["HSE06 single point (48 atoms, 9 k-points, spin-polarised): 13 min on 16 vCPUs (AMD EPYC).", "HSE06 DFPT permittivity and Born charges with their ground state (48 atoms, 9 k-points, further k-points of its own for the field's response, spin-polarised): 24 min on 32 vCPUs (AMD EPYC).", "Together these used 16 vCPU-hours."]}}